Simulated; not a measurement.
{"formula": "NaCaB5O6(OH)6·5H2O", "space_group": "P-1", "property": "relaxed structure and ground state", "method": {"name": "RPBE", "program": "dft", "in_general": "The crystal is relaxed with density functional theory in a plane-wave PAW code, using RPBE, a GGA functional, with spin. DFT starts from a learned potential's guess (PET-MAD or PET-OMat) where that lies near the starting structure, and from the starting structure too where the guess goes far. A few collinear magnetic orders are tried wherever a moment survives, and the relaxation keeps the starting symmetry unless such an order lowers it. All this is at 0 K, for perfectly ordered crystals, without zero-point energy, spin–orbit coupling, a Hubbard U or long-range dispersion forces."}, "structure": {"cell": {"a": 6.965, "b": 9.418, "c": 13.368, "alpha": 104.07, "beta": 90.14, "gamma": 113.14}, "sites": [["Na", "2i", 0.2382, 0.4698, 0.0015], ["Ca", "2i", 0.3179, 0.1377, 0.5193], ["H", "2i", 0.0306, 0.7982, 0.5475], ["H", "2i", 0.081, 0.5661, 0.8347], ["H", "2i", 0.0899, 0.0767, 0.7037], ["H", "2i", 0.0981, 0.1031, 0.9185], ["H", "2i", 0.1283, 0.1445, 0.1128], ["H", "2i", 0.1456, 0.369, 0.3043], ["H", "2i", 0.1365, 0.8262, 0.821], ["H", "2i", 0.2608, 0.4384, 0.628], ["H", "2i", 0.3073, 0.0685, 0.7212], ["H", "2i", 0.3302, 0.1932, 0.9692], ["H", "2i", 0.2462, 0.5986, 0.4665], ["H", "2i", 0.3254, 0.798, 0.0918], ["H", "2i", 0.3304, 0.7908, 0.9719], ["H", "2i", 0.5048, 0.516, 0.6184], ["H", "2i", 0.4157, 0.3795, 0.8054], ["H", "2i", 0.5004, 0.4346, 0.1722], ["B", "2i", 0.0936, 0.6656, 0.2319], ["B", "2i", 0.1977, 0.7771, 0.4218], ["B", "2i", 0.2367, 0.1829, 0.265], ["B", "2i", 0.33, 0.9571, 0.2979], ["B", "2i", 0.4205, 0.8331, 0.7783], ["O", "2i", -0.0016, 0.4674, 0.8552], ["O", "2i", 0.0676, 0.1133, 0.1743], ["O", "2i", 0.0612, 0.8461, 0.4894], ["O", "2i", 0.0662, 0.6458, 0.3304], ["O", "2i", 0.2149, 0.3211, 0.34], ["O", "2i", 0.1888, 0.1923, 0.9763], ["O", "2i", 0.2074, 0.8095, 0.2114], ["O", "2i", 0.221, 0.0662, 0.3239], ["O", "2i", 0.2411, 0.1346, 0.7006], ["O", "2i", 0.2344, 0.7727, 0.8246], ["O", "2i", 0.3741, 0.419, 0.5932], ["O", "2i", 0.305, 0.7145, 0.4857], ["O", "2i", 0.3637, 0.9112, 0.3928], ["O", "2i", 0.3841, 0.7617, 0.028], ["O", "2i", 0.446, 0.2424, 0.2223], ["O", "2i", 0.4617, 0.9629, 0.7391], ["O", "2i", 0.483, 0.4788, 0.8604]], "relaxed_in": "RPBE", "starting_structure": "a measured one from the Crystallography Open Database", "before_relaxation": {"space_group": "P-1", "cell": {"a": 6.678, "b": 8.816, "c": 12.87, "alpha": 104.98, "beta": 90.36, "gamma": 109.05}, "sites": [["Na", "2i", 0.2438, 0.4774, 0.0015], ["Ca", "2i", 0.3042, 0.1422, 0.5256], ["H", "2i", 0.025, 0.807, 0.545], ["H", "2i", 0.078, 0.555, 0.842], ["H", "2i", 0.088, 0.092, 0.718], ["H", "2i", 0.113, 0.12, 0.931], ["H", "2i", 0.122, 0.134, 0.127], ["H", "2i", 0.128, 0.379, 0.331], ["H", "2i", 0.147, 0.811, 0.813], ["H", "2i", 0.229, 0.439, 0.627], ["H", "2i", 0.285, 0.086, 0.73], ["H", "2i", 0.294, 0.192, 0.973], ["H", "2i", 0.302, 0.603, 0.478], ["H", "2i", 0.336, 0.798, 0.078], ["H", "2i", 0.338, 0.809, 0.979], ["H", "2i", 0.418, 0.513, 0.634], ["H", "2i", 0.421, 0.392, 0.816], ["H", "2i", 0.487, 0.445, 0.165], ["B", "2i", 0.1005, 0.6536, 0.23], ["B", "2i", 0.2166, 0.7656, 0.4263], ["B", "2i", 0.2179, 0.1891, 0.276], ["B", "2i", 0.3315, 0.9494, 0.2998], ["B", "2i", 0.4276, 0.8263, 0.7697], ["O", "2i", 0.0025, 0.4776, 0.8597], ["O", "2i", 0.0631, 0.1132, 0.1772], ["O", "2i", 0.0735, 0.842, 0.4932], ["O", "2i", 0.0888, 0.6299, 0.3308], ["O", "2i", 0.1639, 0.3183, 0.3531], ["O", "2i", 0.185, 0.1925, 0.9794], ["O", "2i", 0.2071, 0.8015, 0.211], ["O", "2i", 0.216, 0.065, 0.3323], ["O", "2i", 0.224, 0.1462, 0.7106], ["O", "2i", 0.2405, 0.7617, 0.813], ["O", "2i", 0.3302, 0.4293, 0.6021], ["O", "2i", 0.3317, 0.7008, 0.4915], ["O", "2i", 0.3792, 0.8976, 0.3934], ["O", "2i", 0.3893, 0.7748, 0.0235], ["O", "2i", 0.4333, 0.2591, 0.2398], ["O", "2i", 0.4664, 0.9711, 0.7424], ["O", "2i", 0.487, 0.4707, 0.8586]]}}, "values": {"volume_Å3_per_atom": 9.72, "density_g_per_cm3": 1.73, "formation_energy_eV_per_atom": -1.518, "band_gap_eV": 4.97, "least_direct_gap_eV": 4.97, "magnetic_order": "none"}, "measured": ["The calculation began from the structure of COD 9000600 (Ghose et al., American Mineralogist 63, 160, 1978)."], "notes_on_the_results": {"notes": ["Relaxed NaCaB₅O₆(OH)₆·5H₂O: space group P-1, 80 atoms in the primitive cell, 9.72 Å³ per atom, 1.73 g/cm³", "Neighbours: Na has 6 O at 2.43 to 2.64 Å [NaO₆ octahedron, angles 82 to 108°]. Ca has 8 O at 2.45 to 2.75 Å. H1 has 1 O at 0.97 Å, and faces 1 O at 2.40 Å (O–H···O 150°). H2, H4, H5, H9, H10, H12, H14 and H16 have 1 O at 0.98 to 0.99 Å, and face 1 O at 1.78 to 1.99 Å (O–H···O 164 to 173°). H3, H8, H13 and H15 have 1 O at 0.97 to 0.98 Å, and face 1 O at 2.02 to 2.23 Å (O–H···O 151 to 171°). H6 has 1 O at 0.97 Å, and faces 1 O at 2.80 Å (O–H···O 130°, beyond van der Waals contact). H7 has 1 O at 1.00 Å, and faces 1 O at 1.72 Å (O–H···O 168°). H11 has 1 O at 0.97 Å, and faces 1 O at 2.67 Å (O–H···O 150°). B1 and B5 have 3 O at 1.37 to 1.41 Å. B2, B3 and B4 have 4 O at 1.47 to 1.53 Å. O1 has 1 H at 0.99 Å, 1 B at 1.41 Å and 2 Na at 2.56 and 2.64 Å. O2, O5 and O10 have 1 H at 0.97 to 1.00 Å and 1 B at 1.41 to 1.51 Å. O3 has 1 H at 0.97 Å, 1 B at 1.53 Å and 2 Ca at 2.55 and 2.71 Å. O4, O7, O15 and O16 have 2 B at 1.37 to 1.51 Å (120 to 121° apart). O6 and O14 have 2 H at 0.98 to 0.99 Å (105 to 108° apart) and 1 Na at 2.43 to 2.46 Å. O8 has 2 B at 1.47 and 1.48 Å (122° apart) and 1 Ca at 2.55 Å. O9 and O11 have 2 H at 0.97 to 0.99 Å (105 to 108° apart) and 1 Ca at 2.46 to 2.49 Å. O12 has 1 H at 0.97 Å, 1 B at 1.49 Å and 1 Ca at 2.45 Å. O13 has 2 B at 1.47 and 1.48 Å (121° apart) and 2 Ca at 2.51 and 2.75 Å. O17 has 2 H at 0.98 Å (106° apart) and 2 Na at 2.49 and 2.54 Å (Na–O–Na 87°). The shortest Ca–B distance is 3.05 Å and Na–Na 3.46 Å.", "The strongest bonds, judged by their lengths, form layers, and the shortest contact between those is H–O at 1.86 Å. Between atoms other than H it is O–O at 2.83 Å.", "DFT ends in this structure both from the starting structure and from a learned potential's guess.", "Formation energy: −1.518 eV per atom, from bcc Na (space group Im-3m), fcc Ca (space group Fm-3m), H₂ molecules, α-rhombohedral B (space group R-3m) and O₂ molecules.", "Magnetism: no moments survive from a start with parallel spins.", "Band gap (RPBE): 4.97 eV, direct, at Γ. The valence bands are as high at the zone-boundary point k = (0, 0.5, 0), to within 0.01 eV. Here k is in the reciprocal axes of the conventional cell."]}, "run_times": {"this_calculation": ["The learned potential PET-MAD, first guess at the structure, which DFT may not use (80 atoms): 41 s on 4 vCPUs (AMD EPYC).", "RPBE single point, 2 runs (80 atoms, 18 k-points, spin-polarised): 13 to 16 s each on 16 vCPUs (AMD EPYC).", "RPBE relaxation, 5 runs (80 atoms): from 11 s (12 k-points, 2 steps) to 45 s (64 k-points, 2 steps) on 16 vCPUs, summing to 2.2 min.", "RPBE single point with band energies, 2 runs (80 atoms, 18 k-points): 41 s (bands at 21 k-points) and 69 s (bands at 64 k-points) on 16 vCPUs (Intel Xeon).", "Together these used 75 vCPU-minutes."]}}